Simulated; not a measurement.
{"formula": "Ti3MoGa2", "space_group": "P4/mmm", "property": "magnetic ground state among collinear orders", "method": {"name": "r²SCAN", "program": "dft", "known_error": "On metals with no moment on V to Ni or in an f shell in our tests, it told rightly whether a magnet has a net moment or is an antiferromagnet in 4 of 7, gave moments to 7 of 18 that have no magnetic order, and made weak magnets' moments several times too large. Its competing phases and elements may have used any of our builds. Put on one zero, their energies agreed within 0.13 meV per atom in nine of ten, but about one magnetic run in fifty ended in another state."}, "notes": ["The moments are spins alone, and a site's is that within a sphere whose radius is about 0.4 of its atom's shortest bond.", "A label such as Ti1 counts that element's sites, in the structure's order."], "caution": "Some of these results are doubtful; see the notes after them.", "structure": {"cell": {"a": 3.224, "c": 9.088}, "sites": [["Ti", "1a", 0, 0, 0], ["Ti", "2g", 0, 0, 0.3401], ["Mo", "1d", 0.5, 0.5, 0.5], ["Ga", "2h", 0.5, 0.5, 0.1759]], "relaxed_in": "r²SCAN", "starting_structure": "a calculated one from the Alexandria database"}, "values": {"magnetic_order": "antiferromagnetic", "kind_of_order_is_decided_in_this_method": false, "net_moment_μB_per_formula_unit": 0.0, "site_moments_μB": {"Ti1": [0.24, -0.24]}, "list_of_orders": [{"order": "the ground state's order (spins opposed in half of the Ti1–Ti1 pairs at 3.23 Å, all at 4.57 Å and all at 9.04 Å)", "energy_meV_per_magnetic_atom": -0.9}, {"order": "spins opposed in half of the Ti1–Ti1 pairs at 3.23 Å, all at 4.57 Å and half at 9.04 Å", "energy_meV_per_magnetic_atom": -0.3}, {"order": "parallel spins (0.5 μB on Ti)", "energy_meV_per_magnetic_atom": 0}, {"order": "spins opposed in none of the Ti1–Ti1 pairs at 3.23 Å, none at 4.57 Å and all at 9.04 Å", "energy_meV_per_magnetic_atom": 1.3}]}, "ground_state": {"method": "r²SCAN", "program": "dft", "energy_above_hull_meV_per_atom": 58}, "notes_on_the_results": {"notes": ["By their coarse meshes of k-points, the list's energies can be several meV off.", "The crystal lies 58 meV per atom above another structure of this formula, one from Alexandria in space group Cmmm.", "The magnetic order is undecided, since the lowest states are too close to rank with confidence. One of them has a net moment of 0.5 μB per formula unit, and the values are for another. Spins are opposed in half of the Ti1–Ti1 pairs at 3.22 Å and in all at 4.56 Å. The spins form alternating (101) layers, 3.0 Å apart. DFT often gives a metal weak moments that the real one lacks, so this one's may not be real.", "This is the lowest state found from nine collinear starts. The list's distances and energies, per magnetic atom, are from rougher runs with fewer k-points, on the structure relaxed from parallel spins. With the two compared states relaxed and with the full k-points, this state lies 1.0 meV per magnetic atom below parallel spins. The list leaves out further states, from +1.5 up. The atoms that count as magnetic here are 1/3 of the Ti."]}}